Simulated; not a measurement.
{"formula": "Rb2BeTe2", "space_group": "Ibam", "property": "refractive index and optical absorption", "method": {"name": "r²SCAN+rVV10 by independent particles, moved to HSE06's gap, without excitons, local fields, phonons or spin–orbit coupling", "program": "dft", "known_error": "In our tests on 54 crystals with direct gaps over 1.2 eV, it missed the refractive index measured below the gap by 3% on average, while Abbe numbers were about a quarter too high, and absorption near the edge was often only half the measured."}, "notes": ["If p, d or f levels of Te form a band edge, spin–orbit coupling mixes them, which can brighten a weak or forbidden transition, though not one that parity forbids, and can shrink the spread between polarisations.", "The onsets share the error of HSE06's gap. In our tests on 150 semiconductors to which it gave 1 to 4 eV, HSE06 missed the measured gap by 0.3 eV on average, and was up to about 1 eV too narrow in ionic ones.", "Coordinates of k are in the reciprocal axes of the conventional cell.", "The remaining notes are on the crystal's structure and ground state.", "The gap in r²SCAN+rVV10 is typically 20 to 30% too narrow, by our tests.", "With spin–orbit coupling a gap in r²SCAN+rVV10 is usually too narrow, so it needn't be nearer the real one than the gap without."], "caution": "Some of these results are doubtful; see the notes after them.", "values": {"refractive_index_at_long_wavelengths": 2.14, "electronic_permittivity": 4.58, "refractive_index_at_589_nm": 2.26, "refractive_index_at_589_nm_by_polarisation": {"along a": 2.21, "along b": 2.24, "along c": 2.33}, "birefringence_at_long_wavelengths": 0.098, "birefringence_at_589_nm": 0.118, "abbe_number": 13, "onset_of_direct_absorption_at_1_per_μm_eV": 3.52, "onset_above_band_gap_eV": 0.25, "onset_of_direct_absorption_at_10_per_μm_eV": 3.85, "direct_absorption_at_589_nm_per_μm": 0, "efficiency_of_an_ideal_solar_cell_0.5_μm_thick_by_direct_absorption_percent": 1.2}, "structure": {"cell": {"a": 7.391, "b": 14.279, "c": 6.708}, "sites": [["Rb", "8j", 0.1736, 0.3561, 0], ["Be", "4a", 0, 0, 0.25], ["Te", "8j", 0.1727, 0.0969, 0]], "relaxed_in": "r²SCAN+rVV10", "starting_structure": "a calculated one, made by putting other elements into a structure from the Materials Project or the Crystallography Open Database and relaxing it with the learned potential PET-OMat"}, "ground_state": {"method": "r²SCAN+rVV10", "program": "dft", "energy_above_hull_meV_per_atom": 0, "magnetic_order": "none"}, "notes_on_the_results": {"notes": ["Every transition is moved up by 0.43 eV, which makes the least direct gap 3.37 eV, as in HSE06. The band gap in HSE06 is 3.27 eV, and without phonons nothing is absorbed between the two.", "The transition across r²SCAN+rVV10's least direct gap, at a point near k = (0, 1, 0.38), is weak: its Kane energy 2|p|²/m is 0.10 eV, as a mean over polarisations (0.00 along a, 0.30 along b and 0.00 along c). The first transition at that point whose mean Kane energy is 1 eV or more lies 1.06 eV higher.", "Some polarisation reaches 1 per μm at 3.48 eV, and at 3.59 eV all of them do, a spread of 0.10 eV. By axis, it is first reached at 3.51 eV along a, 3.48 eV along b and 3.59 eV along c.", "Up to 10 eV, the mean ε₂, smoothed by 0.1 eV, has a peak of 8.8 at 5.2 eV.", "Spin–orbit coupling, which is left out, narrows the least direct gap by 0.19 eV, and may move the onsets by as much."]}, "run_times": {"this_property": ["HSE06 single point with band energies (10 atoms, 32 k-points, bands at 6 k-points): 16 s on 16 vCPUs (AMD EPYC).", "r²SCAN+rVV10 single point with independent-particle optics (10 atoms, 48 k-points, 113 bands, k·p interpolation between the k-points): 57 s on 4 vCPUs (AMD EPYC).", "r²SCAN+rVV10 single point with independent-particle optics (10 atoms, 48 k-points, 1 k-point for the optics, 25 empty bands): 33 s on 4 vCPUs (AMD EPYC).", "Together these used 10 vCPU-minutes."]}}